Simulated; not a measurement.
{"formula": "Ti4Ta2In", "space_group": "C2/m", "property": "orbital make-up of the electronic states", "method": {"name": "r²SCAN, with Löwdin's projections of the states", "program": "our DFT code", "known_error": "In our tests on 61 crystals, our DFT code and VASP agreed within 0.05 eV on a centre and 1 point on a share nine times in ten, but another choice of orbitals often changes a share by 10 to 60% of itself, and typically moves a centre by 0.1 eV, or by 0.3 for an early metal's d and 0.7 for a metal's p."}, "notes": ["Our DFT code projects the states on free atoms' orbitals, made orthogonal by Löwdin's method, and our own script averages over energy, so counts and shares are approximate.", "A shell's centre is the mean energy of the middle 80% of its filled states, over all its element's atoms, and its marks are the means around their 10% and 90% points. Its count includes its share of the bonds, so a formally empty shell has one too.", "Energies are from the Fermi level, and states are counted down to −17 eV. A shell may have gaps between its marks, so its centre is a mean and needn't be a level. Weight in a distant band can pull a mark far out, and the centre too.", "Densities of states are of both spins, and are converged to about 5%, except beside narrow peaks and in dips. Those at the Fermi level are averaged over about 0.1 eV, so beside a steep edge they take in its tail.", "The rest of the states lies in shells that aren't named, such as most elements' outer s, or in no orbital, as between the atoms. Most metals' empty p shells aren't projected on, so their neighbours' counts and shares take in part of that weight.", "These states are calculated without spin–orbit coupling, which would split In 5p and Ta 5d.", "The remaining notes are on the crystal's structure and ground state.", "r²SCAN can give a metal moments that are too large, or that the real one lacks, and can choose the wrong order."], "structure": {"cell": {"a": 18.985, "b": 4.702, "c": 2.869, "beta": 95.05}, "sites": [["Ti", "4i", 0.1473, 0, 0.4337], ["Ti", "4i", 0.4247, 0, 0.3404], ["Ta", "4i", 0.2859, 0, 0.8594], ["In", "2a", 0, 0, 0]], "relaxed_in": "r²SCAN", "starting_structure": "a calculated one from the Alexandria database"}, "values": {"filled_shells": {"Ti 3d": {"electrons_per_atom": 2.9, "centre_eV": -1.28, "lower_mark_eV": -3.0, "upper_mark_eV": -0.3}, "Ta 5d": {"electrons_per_atom": 4.1, "centre_eV": -1.66, "lower_mark_eV": -3.3, "upper_mark_eV": -0.4}, "In 5s": {"electrons_per_atom": 1.1, "centre_eV": -6.33, "lower_mark_eV": -8.3, "upper_mark_eV": -2.7}, "In 5p": {"electrons_per_atom": 2.7, "centre_eV": -2.77, "lower_mark_eV": -6.0, "upper_mark_eV": -0.8}}, "states_at_the_fermi_level_per_eV_per_atom": 0.94, "mean_states_per_eV_per_atom_in_ranges_from_the_fermi_level": {"−1.5 to 0 eV": 1.3, "−0.3 to 0 eV": 0.97, "0 to 0.3 eV": 0.95, "0 to 1.5 eV": 0.9}, "shares_at_the_fermi_level_percent": {"Ti 3d": 57, "Ta 5d": 26, "In 5p": 4, "the rest": 13}, "states_at_the_fermi_level_per_eV_per_atom_of_its_element": {"Ti 3d": 0.94, "Ta 5d": 0.85, "In 5s": 0.026, "In 5p": 0.25}}, "ground_state": {"method": "r²SCAN", "program": "our DFT code", "energy_above_hull_meV_per_atom": 52, "magnetic_order": "ferromagnetic"}, "notes_on_the_results": {"notes": ["Within 1.5 eV of the Fermi level the density of states, per eV and atom and averaged over about 0.1 eV, is highest (1.65) at −1.10 eV. It stays above half of that from −1.68 to +0.38 eV, which reaches beyond those 1.5 eV. Within 1.5 eV of the Fermi level it is lowest (0.75) at +0.70 eV."]}, "run_times": {"this_property": ["Our DFT code, r²SCAN single point with density of states (7 atoms, 768 k-points, 5,175-point k-mesh for the density of states, spin-polarised): 2.2 min on 16 vCPUs (AMD EPYC)."]}}